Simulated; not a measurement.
{"material": "amorphous Co₆₃Ti₁₄Ta₁₂Fe₁₁", "nominal_atomic_percent": {"Co": 63.0, "Fe": 11.0, "Ta": 12.0, "Ti": 14.0}, "how_its_cells_were_made": "The learned potential PET-OMat-S 1.0 cooled 4 melts of about 100 atoms (starting temperature 1900 to 2100 K) at 15 to 49 K/ps, with its pressure corrected to DFT's, to 45% of their starting temperature, and then to 300 K in a few ps. VASP, in r²SCAN at one k-point, with collinear spin from a ferromagnetic start, then relaxed each glass's atoms and volume at 0 K. So fast a quench leaves more disorder than a real glass has, and the composition may really crystallise or unmix.", "cell": "Number 1 of 4. One cell's values scatter about the glass's.", "atoms_in_the_cell": {"Co": 62, "Fe": 11, "Ta": 12, "Ti": 14}, "structure": {"method": "A learned potential's quench, relaxed in r²SCAN by VASP.", "cubic_cell_side_angstrom": 10.744, "positions_angstrom": {"Co": [[1.21, 5.96, 8.33], [6.73, 1.78, 8.44], [9.46, 1.33, 8.55], [2.89, 1.45, 1.24], [6.86, 8.14, 3.15], [8.89, 0.85, 3.91], [2.29, 1.49, 9.77], [1.53, 2.15, 7.41], [3.29, 7.47, 9.08], [4.07, 3.06, 10.54], [3.04, 9.07, 2.22], [9.38, 5.29, 5.3], [10.56, 0.84, 6.32], [9.48, 5.35, 8.11], [3.4, 5.63, 7.29], [0.86, 0.16, 8.49], [6.79, 7.01, 0.89], [9.51, 9.77, 7.79], [3.65, 7.01, 5.23], [2.89, 5.09, 4.33], [2.38, 0.38, 3.31], [2.49, 6.86, 2.78], [7.42, 3.35, 4.4], [5.39, 9.01, 1.59], [7.17, 5.68, 4.35], [4.64, 0.34, 2.2], [7.56, 6.43, 6.88], [2.07, 7.57, 6.86], [8.42, 7.58, 5.03], [7.08, 5.6, 9.11], [9.75, 3.36, 0.54], [5.27, 10.34, 8.46], [0.67, 4.43, 4.06], [9.66, 0.12, 1.71], [0.11, 1.39, 10.59], [4.05, 7.29, 0.81], [3.6, 4.74, 1.87], [9.98, 3.09, 7.01], [6.66, 4.69, 2.25], [9.69, 2.85, 4.77], [4.04, 1.57, 4.34], [5.3, 5.21, 5.79], [6.78, 3.2, 10.67], [4.21, 8.75, 6.83], [1.72, 3.38, 0.61], [10.06, 7.94, 0.75], [6.27, 1.36, 4.1], [1.81, 7.71, 0.48], [5.34, 0.32, 6.21], [5.41, 6.78, 7.69], [9.13, 9.14, 3.17], [2.64, 3.03, 3.11], [9.81, 10.04, 10.08], [10.6, 6.06, 10.25], [9.34, 9.57, 5.56], [3.69, 9.8, 10.72], [5.76, 2.62, 6.18], [5.94, 7.54, 5.3], [2.32, 8.82, 4.57], [5.19, 2.61, 1.88], [9.23, 4.4, 2.9], [0.76, 9.33, 6.55]], "Fe": [[7.22, 9.88, 4.7], [0.62, 8.37, 2.57], [5.06, 3.82, 3.89], [7.56, 10.31, 9.09], [8.38, 1.25, 10.66], [9.98, 7.38, 6.91], [8.43, 3.4, 9.06], [7.01, 10.71, 2.45], [2.79, 3.82, 8.66], [1.24, 2.21, 4.93], [2.9, 9.76, 8.55]], "Ta": [[0.58, 5.36, 1.78], [0.29, 2.23, 2.42], [5.64, 8.27, 9.73], [2.66, 0.18, 6.1], [3.41, 3.29, 6.09], [0.68, 8.32, 9.11], [7.91, 9.19, 0.72], [5.35, 5.23, 0.18], [4.74, 9.57, 4.24], [7.89, 2.45, 2.12], [7.01, 8.98, 7.0], [8.0, 1.13, 6.36]], "Ti": [[0.89, 4.78, 6.44], [0.36, 10.41, 4.14], [5.04, 6.54, 3.02], [5.72, 0.72, 0.01], [5.35, 4.06, 8.29], [0.4, 3.62, 9.24], [2.51, 5.52, 10.37], [8.85, 6.76, 2.73], [8.59, 7.57, 9.19], [4.16, 1.59, 8.3], [1.24, 10.22, 0.75], [7.7, 4.07, 6.7], [8.42, 5.28, 0.42], [0.51, 7.14, 4.69]]}}, "density": {"method": "The volume that VASP's r²SCAN gave after the learned potential's quench.", "known_error": "Against 31 measured amorphous metals it was 3% high on average, and its root-mean-square error in a change was 9%.", "g_per_cm3": 9.52}}